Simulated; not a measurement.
{"material": "amorphous SiO₂/largely crystalline HfO₂ with an oxide layer of 50% Lu and 50% Nb, at 3.6×10¹⁴ cations/cm²", "family": "thinner and thicker dipole layers between amorphous silica and largely crystalline hafnia", "design": {"dopant": "Lu", "codopant": "Nb", "share": 50, "cations": 4}, "added_cations_1e14_per_cm2": {"Lu": 1.81, "Nb": 1.81}, "method": "Learned potentials made this structure. NEP89 quenched the two films, and PET-MAD relaxed them, and then, with every mass set to 25 u, melted the middle of the stack at 5000 K, held it at 3200 K for 4.5 ps, cooled it to 1400 K in 9 ps and then to 100 K, and relaxed it. r²SCAN at 500 eV (PAW, Γ point, dipole correction) then relaxed it for up to 12 steps, towards 0.12 eV/Å. Atoms tagged 0 stayed where the potentials put them, and those tagged 2 moved as one body. The undoped stacks' and crystalline oxides' values were calculated beforehand in the DFT code, with the same PAW files. A threshold shift is the vacuum step of a blank, which is the same stack with a layer of HfO₂, less this stack's. The blank's layer has as many cations as this one. What HSE06 adds to the blank is taken from a blank with eight. No cell was tested for whether bonds still join the silica to the hafnia.", "check_against_measurements": "At this dose the method failed its check. With La, Al and Y, mean shifts from the blank were 0.165 V off, where predicting no shift gives 0.166, though the three came out in the measured order. From the stack with no layer, which wasn't the check's zero, they were 0.05 V off. The measured values were interpolated or scaled from other doses, and the other elements and quantities are unchecked at this one. No measured shift was compared for Lu. No measured shift was compared for Nb.", "limits": "There is no silicon channel, gate metal or fixed charge, and the layer was put at the interface by hand. The potentials have no explicit long-range electrostatics. PET-MAD's energies favour large dipoles more than r²SCAN's do, so it probably exaggerates differences between layers. The slab's free faces can set its gap. The melt's height is fixed by an assumed volume for each oxide, which the added thickness mostly repeats.", "note": "This is one small glass. Its step scatters from glass to glass by 0.6 to 1.2 V, depending on the layer, so only the mean of many is a prediction. A state's shares are as the DFT code divides it among the atoms, and another division would give other shares.", "zero_of_the_shifts": "The blank only adds HfO₂ to HfO₂, which should shift nothing, yet its vacuum step lies 0.21 ± 0.05 V from that of the stack with no layer, for an unknown cause. So the zero of these shifts is unsure by about that much, and those from the blank were mostly more negative than the measured ones. This layer's mean shift is negative from the blank and positive from the stack with no layer, so the calculation doesn't show which way it moves a threshold.", "threshold_shift_of_all_cells_V": {"mean": -0.045, "standard_error": 0.076, "cells": 127, "mean_from_the_stack_with_no_layer": 0.175}, "r2SCAN": {"vacuum_step_hafnia_less_silica_eV": -2.091, "slab_gap_eV": 3.278, "highest_filled_state_shares": {"O": 0.81, "Si": 0.03, "Hf": 0.0, "Lu": 0.15, "Nb": 0.0}, "lowest_empty_state_shares": {"O": 0.33, "Si": 0.01, "Hf": 0.09, "Lu": 0.0, "Nb": 0.57}, "threshold_shift_V": 0.209, "largest_force_left_eV_per_angstrom": 0.102, "dopants": {"Lu": {"effective_coordination_number": 4.83, "oxygen_bond_angstrom": 2.175, "share_of_its_oxygens_on_Si": 0.64, "share_of_its_oxygens_on_Hf": 0.64}, "Nb": {"effective_coordination_number": 4.14, "oxygen_bond_angstrom": 1.882, "share_of_its_oxygens_on_Si": 0.38, "share_of_its_oxygens_on_Hf": 0.5}}, "Si_O_Si_bridges": 40, "oxygens_on_one_Si": 16, "O_O_bonds": 0}, "structure_from_the_learned_potentials": {"cell_angstrom": [10.5, 10.5, 28.0], "elements": "O O Si O O O O Si O O O Si O O O Si O Si Si O O O O O O O Si O Si Si O O O Si O O Si O Si O Si O O O O Si O O Si O Si O O O O Si O O Si O O Si Si O O Si Si O Si Si O O O Hf O Hf O Hf Hf Hf Hf Hf O O O O O Hf O O O O O O O Hf O Hf O Hf O Hf O O Hf O Hf O Hf O O O Hf O O O O Hf O O O O O Hf O Hf Hf O O O Hf O Hf O O O O Hf O Hf O O O O O O O Lu Nb O O O Nb O Lu O", "tags": "011101100111100111110100110110010101000001100110000011000111101100001101111222121222221211121211222122211122121111222122121211211211111122222121111111111111", "positions_angstrom": [[8.967, 6.445, 8.357], [1.611, 1.898, 15.038], [3.691, 0.211, 13.842], [4.983, 6.827, 9.905], [9.405, 0.626, 8.243], [1.458, 6.753, 13.638], [9.223, 5.135, 10.528], [9.169, 3.607, 6.488], [5.308, 5.463, 5.529], [4.905, 9.603, 13.885], [5.719, 10.356, 11.454], [1.363, 3.038, 13.896], [3.453, 8.106, 11.762], [7.286, 8.563, 8.12], [1.901, 3.538, 7.77], [0.497, 2.222, 10.974], [8.636, 0.111, 10.786], [2.024, 4.316, 9.157], [9.778, 10.4, 9.648], [2.714, 9.622, 9.881], [4.008, 9.13, 7.609], [3.595, 4.718, 9.339], [6.119, 5.39, 7.962], [0.86, 5.498, 9.03], [0.862, 2.286, 12.551], [7.424, 1.553, 15.281], [3.455, 10.267, 8.605], [6.648, 6.801, 15.297], [2.506, 9.373, 11.46], [6.698, 5.622, 6.41], [3.082, 10.198, 5.447], [0.571, 0.736, 10.265], [2.336, 0.606, 7.781], [8.097, 0.755, 14.003], [7.866, 4.524, 6.063], [9.412, 2.589, 10.821], [9.377, 0.523, 6.616], [7.292, 7.122, 6.054], [1.704, 3.716, 6.167], [3.676, 7.601, 5.314], [1.979, 0.696, 6.186], [0.991, 9.038, 11.931], [6.868, 4.81, 12.257], [3.804, 6.419, 7.494], [4.608, 0.813, 9.128], [6.042, 9.387, 12.724], [6.841, 1.892, 10.229], [8.884, 2.026, 6.163], [8.414, 7.812, 9.031], [9.402, 3.874, 8.073], [4.685, 5.792, 8.685], [0.396, 0.261, 6.038], [1.497, 3.294, 10.299], [4.216, 1.639, 14.392], [2.661, 4.949, 5.604], [9.754, 5.168, 8.978], [0.123, 4.007, 5.805], [5.268, 4.408, 14.918], [8.142, 1.628, 11.14], [4.282, 5.655, 12.149], [7.702, 7.386, 10.404], [7.172, 8.71, 6.486], [5.281, 5.929, 15.445], [4.591, 2.31, 11.414], [8.358, 9.813, 6.117], [4.127, 9.036, 5.993], [3.829, 6.07, 5.911], [2.122, 2.226, 5.61], [4.64, 7.044, 11.511], [5.357, 1.228, 10.554], [5.762, 9.239, 5.82], [9.711, 8.797, 9.332], [3.926, 6.674, 14.862], [9.009, 10.439, 18.524], [0.514, 4.266, 14.496], [3.76, 9.206, 21.151], [0.258, 5.325, 22.631], [2.007, 1.37, 22.255], [7.292, 7.7, 16.97], [7.255, 3.962, 21.162], [9.015, 5.22, 18.435], [2.008, 6.622, 22.259], [8.998, 5.373, 20.68], [7.26, 7.77, 22.686], [8.996, 0.122, 20.668], [0.258, 7.768, 22.682], [3.74, 9.687, 18.971], [0.257, 3.959, 21.157], [7.251, 9.366, 19.033], [0.192, 8.674, 15.23], [1.82, 9.299, 17.09], [5.51, 8.092, 20.871], [5.259, 1.216, 16.982], [2.007, 5.372, 20.676], [2.602, 4.211, 16.641], [0.115, 8.018, 13.373], [7.255, 2.517, 22.684], [7.257, 9.208, 21.152], [9.004, 2.846, 20.868], [2.12, 5.453, 14.946], [9.007, 8.092, 20.868], [0.256, 9.207, 21.153], [7.252, 0.075, 22.626], [0.203, 9.319, 19.057], [1.932, 0.141, 18.558], [7.53, 1.317, 18.238], [9.003, 1.372, 22.254], [5.506, 2.846, 20.87], [3.803, 2.558, 16.215], [5.509, 5.374, 20.678], [8.452, 3.8, 16.909], [5.566, 8.933, 16.988], [0.723, 0.18, 15.587], [7.422, 9.816, 13.525], [3.759, 0.072, 22.625], [2.009, 2.843, 20.865], [0.258, 2.516, 22.677], [0.179, 7.862, 17.288], [5.505, 0.123, 20.666], [3.758, 7.767, 22.682], [5.504, 3.572, 17.233], [2.008, 8.093, 20.868], [7.297, 4.049, 19.097], [5.509, 6.621, 22.264], [7.838, 1.744, 12.734], [5.602, 5.102, 18.6], [5.505, 1.368, 22.255], [9.64, 0.49, 14.388], [0.294, 6.511, 18.756], [0.249, 0.075, 22.624], [5.57, 10.39, 18.396], [0.059, 0.783, 17.424], [1.861, 5.132, 18.383], [2.825, 3.83, 13.798], [2.667, 9.981, 14.894], [9.133, 6.557, 16.851], [7.254, 5.326, 22.642], [9.006, 6.623, 22.264], [3.754, 2.515, 22.684], [3.758, 3.959, 21.158], [2.005, 0.12, 20.672], [1.833, 6.654, 16.72], [3.757, 5.325, 22.633], [7.214, 6.482, 18.523], [3.698, 4.498, 19.088], [0.264, 4.031, 18.911], [3.005, 0.15, 12.367], [4.863, 3.818, 12.821], [8.038, 6.034, 11.696], [4.966, 6.242, 17.071], [8.853, 9.075, 17.073], [9.026, 6.882, 13.008], [7.116, 2.558, 16.878], [5.966, 7.805, 12.258], [3.611, 8.388, 16.127], [2.75, 1.589, 17.595]]}, "structure_after_r2SCAN": {"cell_angstrom": [10.5, 10.5, 28.0], "elements": "O O Si O O O O Si O O O Si O O O Si O Si Si O O O O O O O Si O Si Si O O O Si O O Si O Si O Si O O O O Si O O Si O Si O O O O Si O O Si O O Si Si O O Si Si O Si Si O O O Hf O Hf O Hf Hf Hf Hf Hf O O O O O Hf O O O O O O O Hf O Hf O Hf O Hf O O Hf O Hf O Hf O O O Hf O O O O Hf O O O O O Hf O Hf Hf O O O Hf O Hf O O O O Hf O Hf O O O O O O O Lu Nb O O O Nb O Lu O", "tags": "011101100111100111110100110110010101000001100110000011000111101100001101111222121222221211121211222122211122121111222122121211211211111122222121111111111111", "positions_angstrom": [[8.967, 6.445, 8.357], [1.554, 1.518, 14.949], [3.648, -0.125, 13.831], [5.001, 6.782, 9.913], [9.405, 0.626, 8.243], [1.285, 6.328, 13.428], [9.166, 5.108, 10.506], [9.169, 3.607, 6.488], [5.308, 5.463, 5.529], [4.925, 9.384, 13.741], [5.742, 10.07, 11.296], [1.283, 2.686, 13.836], [3.407, 7.976, 11.731], [7.286, 8.563, 8.12], [1.901, 3.538, 7.77], [0.475, 2.135, 10.9], [8.672, 0.02, 10.763], [2.011, 4.304, 9.162], [9.797, 10.346, 9.603], [2.725, 9.57, 9.866], [4.008, 9.13, 7.609], [3.588, 4.706, 9.327], [6.119, 5.39, 7.962], [0.86, 5.498, 9.03], [0.783, 2.008, 12.475], [7.282, 1.082, 15.266], [3.455, 10.267, 8.605], [6.497, 6.529, 15.213], [2.43, 9.214, 11.409], [6.698, 5.622, 6.41], [3.082, 10.198, 5.447], [0.599, 0.667, 10.184], [2.336, 0.606, 7.781], [8.065, 0.459, 13.946], [7.866, 4.524, 6.063], [9.386, 2.509, 10.784], [9.377, 0.523, 6.616], [7.292, 7.122, 6.054], [1.704, 3.716, 6.167], [3.676, 7.601, 5.314], [1.979, 0.696, 6.186], [0.912, 8.792, 11.809], [6.696, 4.653, 11.983], [3.804, 6.419, 7.494], [4.608, 0.813, 9.128], [6.048, 9.146, 12.6], [6.824, 1.777, 10.29], [8.884, 2.026, 6.163], [8.414, 7.812, 9.031], [9.402, 3.874, 8.073], [4.685, 5.792, 8.685], [0.396, 0.261, 6.038], [1.466, 3.267, 10.298], [4.146, 1.286, 14.438], [2.661, 4.949, 5.604], [9.754, 5.168, 8.978], [0.123, 4.007, 5.805], [5.188, 4.209, 14.691], [8.156, 1.516, 11.152], [4.079, 5.498, 12.053], [7.749, 7.444, 10.436], [7.172, 8.71, 6.486], [5.136, 5.664, 15.301], [4.547, 1.963, 11.526], [8.358, 9.813, 6.117], [4.127, 9.036, 5.993], [3.829, 6.07, 5.911], [2.122, 2.226, 5.61], [4.552, 6.883, 11.493], [5.377, 1.032, 10.565], [5.762, 9.239, 5.82], [9.747, 8.761, 9.251], [3.767, 6.414, 14.772], [8.828, 9.872, 18.361], [0.42, 3.884, 14.48], [3.549, 8.519, 20.978], [0.047, 4.638, 22.458], [1.796, 0.682, 22.082], [7.121, 7.238, 16.952], [7.044, 3.275, 20.988], [8.823, 4.653, 18.258], [1.797, 5.934, 22.086], [8.787, 4.685, 20.506], [7.049, 7.082, 22.513], [8.785, -0.566, 20.495], [0.047, 7.08, 22.509], [3.534, 9.055, 18.764], [0.046, 3.272, 20.984], [7.075, 8.692, 18.858], [0.097, 8.287, 15.055], [1.57, 8.799, 16.959], [5.3, 7.404, 20.697], [5.031, 0.835, 17.1], [1.796, 4.684, 20.503], [2.444, 3.757, 16.499], [0.025, 7.684, 13.196], [7.044, 1.83, 22.511], [7.046, 8.521, 20.978], [8.793, 2.158, 20.694], [2.01, 5.111, 14.773], [8.796, 7.404, 20.694], [0.045, 8.52, 20.98], [7.041, -0.612, 22.452], [-0.01, 8.677, 18.896], [1.703, -0.425, 18.444], [7.331, 0.705, 18.163], [8.792, 0.684, 22.08], [5.295, 2.158, 20.697], [3.582, 2.072, 16.183], [5.298, 4.686, 20.505], [8.379, 3.23, 16.793], [5.427, 8.523, 16.841], [0.673, -0.22, 15.512], [7.447, 9.545, 13.361], [3.548, -0.615, 22.451], [1.798, 2.155, 20.692], [0.047, 1.828, 22.504], [-0.016, 7.318, 17.107], [5.294, -0.565, 20.493], [3.547, 7.079, 22.509], [5.382, 3.175, 16.902], [1.797, 7.405, 20.694], [7.03, 3.367, 18.884], [5.298, 5.934, 22.091], [7.87, 1.556, 12.759], [5.386, 4.543, 18.401], [5.294, 0.68, 22.081], [9.596, 0.198, 14.37], [0.09, 5.905, 18.565], [0.038, -0.613, 22.451], [5.405, 9.857, 18.302], [-0.124, 0.264, 17.365], [1.652, 4.534, 18.226], [2.719, 3.496, 13.668], [2.672, 9.596, 14.907], [8.911, 6.048, 16.732], [7.043, 4.638, 22.468], [8.795, 5.935, 22.09], [3.543, 1.827, 22.511], [3.547, 3.271, 20.985], [1.794, -0.568, 20.498], [1.675, 6.187, 16.594], [3.546, 4.637, 22.46], [7.04, 5.852, 18.412], [3.51, 3.827, 18.908], [0.081, 3.413, 18.764], [2.864, -0.074, 12.416], [4.776, 3.671, 12.675], [7.879, 5.948, 11.618], [4.791, 5.834, 16.964], [8.691, 8.569, 16.881], [8.864, 6.604, 13.027], [6.963, 2.068, 16.865], [5.937, 7.529, 12.233], [3.424, 7.949, 16.204], [2.465, 1.013, 17.449]]}, "run_times": ["melt and quench of 2 cells with the learned potential PET-MAD, 64 runs (156 atoms): 2,317 to 8,830 s each on 4 vCPUs (AMD EPYC, Intel Xeon).", "r²SCAN relaxation, 128 runs (156 atoms): 82 to 700 s each on 16 vCPUs (AMD EPYC, Intel Xeon).", "HSE06 single point, 4 runs (156 atoms): 394 to 645 s each on 16 vCPUs (AMD EPYC, Intel Xeon)."]}